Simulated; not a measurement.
{"material": "amorphous Sc₀.₇Si₀.₃O₁.₆₅ on GaN", "family": "amorphous insulators on GaN and silicon carbide", "design": {"channel": "GaN", "host": "Sc", "guest": "Si", "share": 0.3, "nitrogen": 0}, "what": "one periodic stack of amorphous Sc₀.₇Si₀.₃O₁.₆₅ and GaN(0001), with two interfaces", "formula": "Ga120Sc30H18N120O80Si13", "method": "Quenched from the melt with the learned potential PET-MAD, and partly relaxed in r²SCAN with the channel's inner planes held. The barriers use this stack's line-up, HSE06 edges for the channel, and dielectric-dependent PBE0 edges for the vibrating glass. The channel is two mirrored halves, whose backs are capped with hydrogen and face each other across a gap.", "check_against_measurements": {"summary": "Barriers for holes were compared with 18 photoemission values from three groups, mostly of simple oxides on GaN. A change of insulator within one group's values was 0.63 eV off, against 1.03 eV for predicting no change, but among the metal oxides alone it was hardly better than predicting no change. Barriers for electrons failed the same check (1.6 eV off, no better than no change), and oxynitrides, the interface's own dipole and the other properties are unchecked.", "properties": {"barrier for holes": {"bar": "missed, with an error in a change of 0.63 eV, where 0.5 was allowed and predicting no change gives 1.03", "least_change_taken_as_resolved": "0.65 eV"}}, "failed": {"barrier for electrons": "an error in a change of 1.63 eV, against a bar of 0.50 and 1.60 for predicting no change"}}, "known_limit": "Against 12 measured cases on GaN and SiC, ten of this method's conduction edges were within about 0.8 eV, as often high as low. MgO's was about 3 eV too low, and that of an oxide of Al and Ti 1.5 eV too high. So a change in the barrier for electrons between insulators was no better than predicting none.", "caveats": ["By our own rule, a cell is partly crystallised if its cations' strongest Bragg peak is over half a perfect crystal's. Glassy ones have 0.15 to 0.4 of it, and some lie between.", "The hybrid's gaps of these glasses can miss those of real films by about 2 eV either way. Silica's is 9.9 eV against a measured 8.9 (Afanas'ev and Stesmans, 2000), and MgO's barriers on GaN are 2.3 eV for holes and 0.1 for electrons, against a measured 1.2 and 2.8 (Supardan and colleagues, 2019)."], "quench_ps": 13.8, "partly_crystallised": false, "strongest_bragg_peak_of_the_cations": 0.229, "barriers_ev": {"electrons": 2.877, "holes": 0.807}, "r2scan_gap_at_one_k_point_ev": 2.063, "largest_force_left_ev_angstrom": 0.092, "structure_from_learned_potential": {"lattice_angstrom": [[9.567, 5.524, 0.0], [-9.567, 5.524, 0.0], [0.0, 0.0, 46.323]], "sites_fractional": [["Ga", 0.0016, 0.4993, 0.5975], ["Ga", 0.1714, 0.8361, 0.6034], ["Ga", 0.0026, 0.9998, 0.6039], ["Ga", 0.1674, 0.3281, 0.6077], ["Ga", 0.3348, 0.6659, 0.6071], ["Ga", 0.3371, 0.1682, 0.6077], ["Ga", 0.504, 0.4992, 0.6093], ["Ga", 0.6722, 0.8308, 0.6052], ["Ga", 0.4995, 0.9956, 0.605], ["Ga", 0.6641, 0.3301, 0.6079], ["Ga", 0.8326, 0.6663, 0.6062], ["Ga", 0.8337, 0.1615, 0.6063], ["N", 0.1685, 0.6666, 0.5907], ["N", 0.3376, 0.0023, 0.5912], ["N", 0.1708, 0.1667, 0.5916], ["N", 0.3335, 0.4976, 0.5946], ["N", 0.5021, 0.8295, 0.5918], ["N", 0.5034, 0.3354, 0.5923], ["N", 0.6669, 0.6624, 0.5917], ["N", 0.8359, 0.9998, 0.5906], ["N", 0.6682, 0.1645, 0.5934], ["N", 0.833, 0.498, 0.5922], ["N", 0.0014, 0.8314, 0.5918], ["N", 1.0, 0.3304, 0.5922], ["Ga", 0.169, 0.6684, 0.5484], ["Ga", 0.3347, 0.002, 0.5495], ["Ga", 0.1682, 0.167, 0.5499], ["Ga", 0.3341, 0.4995, 0.5512], ["Ga", 0.5005, 0.8328, 0.5498], ["Ga", 0.5001, 0.334, 0.5506], ["Ga", 0.6657, 0.6654, 0.55], ["Ga", 0.8333, 0.9996, 0.5492], ["Ga", 0.6669, 0.1668, 0.5504], ["Ga", 0.8308, 0.4996, 0.5492], ["Ga", 0.9997, 0.833, 0.5495], ["Ga", 0.0002, 0.3305, 0.5491], ["N", 0.0, 0.5, 0.5358], ["N", 0.1667, 0.8333, 0.5358], ["N", 0.0, 0.0, 0.5358], ["N", 0.1667, 0.3333, 0.5358], ["N", 0.3333, 0.6667, 0.5358], ["N", 0.3333, 0.1667, 0.5358], ["N", 0.5, 0.5, 0.5358], ["N", 0.6667, 0.8333, 0.5358], ["N", 0.5, 0.0, 0.5358], ["N", 0.6667, 0.3333, 0.5358], ["N", 0.8333, 0.6667, 0.5358], ["N", 0.8333, 0.1667, 0.5358], ["Ga", 0.0, 0.5, 0.4936], ["Ga", 0.1667, 0.8333, 0.4936], ["Ga", 0.0, 0.0, 0.4936], ["Ga", 0.1667, 0.3333, 0.4936], ["Ga", 0.3333, 0.6667, 0.4936], ["Ga", 0.3333, 0.1667, 0.4936], ["Ga", 0.5, 0.5, 0.4936], ["Ga", 0.6667, 0.8333, 0.4936], ["Ga", 0.5, 0.0, 0.4936], ["Ga", 0.6667, 0.3333, 0.4936], ["Ga", 0.8333, 0.6667, 0.4936], ["Ga", 0.8333, 0.1667, 0.4936], ["N", 0.1667, 0.6667, 0.4797], ["N", 0.3333, 1.0, 0.4797], ["N", 0.1667, 0.1667, 0.4797], ["N", 0.3333, 0.5, 0.4797], ["N", 0.5, 0.8333, 0.4797], ["N", 0.5, 0.3333, 0.4797], ["N", 0.6667, 0.6667, 0.4797], ["N", 0.8333, 1.0, 0.4797], ["N", 0.6667, 0.1667, 0.4797], ["N", 0.8333, 0.5, 0.4797], ["N", 0.0, 0.8333, 0.4797], ["N", 1.0, 0.3333, 0.4797], ["Ga", 0.1667, 0.6667, 0.4375], ["Ga", 0.3333, 1.0, 0.4375], ["Ga", 0.1667, 0.1667, 0.4375], ["Ga", 0.3333, 0.5, 0.4375], ["Ga", 0.5, 0.8333, 0.4375], ["Ga", 0.5, 0.3333, 0.4375], ["Ga", 0.6667, 0.6667, 0.4375], ["Ga", 0.8333, 1.0, 0.4375], ["Ga", 0.6667, 0.1667, 0.4375], ["Ga", 0.8333, 0.5, 0.4375], ["Ga", 0.0, 0.8333, 0.4375], ["Ga", 1.0, 0.3333, 0.4375], ["N", 0.0, 0.5, 0.4237], ["N", 0.1667, 0.8333, 0.4237], ["N", 0.0, 0.0, 0.4237], ["N", 0.1667, 0.3333, 0.4237], ["N", 0.3333, 0.6667, 0.4237], ["N", 0.3333, 0.1667, 0.4237], ["N", 0.5, 0.5, 0.4237], ["N", 0.6667, 0.8333, 0.4237], ["N", 0.5, 0.0, 0.4237], ["N", 0.6667, 0.3333, 0.4237], ["N", 0.8333, 0.6667, 0.4237], ["N", 0.8333, 0.1667, 0.4237], ["Ga", 0.0, 0.5, 0.3814], ["Ga", 0.1667, 0.8333, 0.3814], ["Ga", 0.0, 0.0, 0.3814], ["Ga", 0.1667, 0.3333, 0.3814], ["Ga", 0.3333, 0.6667, 0.3814], ["Ga", 0.3333, 0.1667, 0.3814], ["Ga", 0.5, 0.5, 0.3814], ["Ga", 0.6667, 0.8333, 0.3814], ["Ga", 0.5, 0.0, 0.3814], ["Ga", 0.6667, 0.3333, 0.3814], ["Ga", 0.8333, 0.6667, 0.3814], ["Ga", 0.8333, 0.1667, 0.3814], ["N", 0.1667, 0.6667, 0.3676], ["N", 0.3333, 1.0, 0.3676], ["N", 0.1667, 0.1667, 0.3676], ["N", 0.3333, 0.5, 0.3676], ["N", 0.5, 0.8333, 0.3676], ["N", 0.5, 0.3333, 0.3676], ["N", 0.6667, 0.6667, 0.3676], ["N", 0.8333, 1.0, 0.3676], ["N", 0.6667, 0.1667, 0.3676], ["N", 0.8333, 0.5, 0.3676], ["N", 0.0, 0.8333, 0.3676], ["N", 1.0, 0.3333, 0.3676], ["H", 0.3333, 1.0, 0.3456], ["H", 0.1667, 0.1667, 0.3456], ["H", 0.3333, 0.5, 0.3456], ["H", 0.5, 0.8333, 0.3456], ["H", 0.6667, 0.6667, 0.3456], ["H", 0.6667, 0.1667, 0.3456], ["H", 0.8333, 0.5, 0.3456], ["H", 0.0, 0.8333, 0.3456], ["H", 1.0, 0.3333, 0.3456], ["Ga", 0.9978, 0.5023, 0.0001], ["Ga", 0.1602, 0.8276, 0.0004], ["Ga", 0.001, 0.0047, 0.9967], ["Ga", 0.1671, 0.3324, 0.0003], ["Ga", 0.3326, 0.6696, 0.0004], ["Ga", 0.3306, 0.1628, 0.001], ["Ga", 0.4996, 0.5004, 0.0034], ["Ga", 0.6697, 0.8351, 0.9978], ["Ga", 0.501, 0.9942, 0.999], ["Ga", 0.6673, 0.3371, 0.9994], ["Ga", 0.8344, 0.666, 0.0011], ["Ga", 0.834, 0.1668, 0.0068], ["N", 0.1649, 0.6658, 0.015], ["N", 0.3337, 0.996, 0.0134], ["N", 0.1652, 0.1658, 0.0141], ["N", 0.3336, 0.5004, 0.014], ["N", 0.5041, 0.8324, 0.014], ["N", 0.4977, 0.3323, 0.0137], ["N", 0.6663, 0.6673, 0.0132], ["N", 0.834, 0.9996, 0.0138], ["N", 0.6651, 0.1675, 0.0126], ["N", 0.832, 0.499, 0.015], ["N", 0.9972, 0.8372, 0.0132], ["N", 0.0006, 0.3346, 0.0141], ["Ga", 0.1667, 0.667, 0.0564], ["Ga", 0.3332, 0.9988, 0.0557], ["Ga", 0.1658, 0.1659, 0.0559], ["Ga", 0.3331, 0.5004, 0.0564], ["Ga", 0.5008, 0.8332, 0.0558], ["Ga", 0.4995, 0.3327, 0.0564], ["Ga", 0.6672, 0.6676, 0.0561], ["Ga", 0.8338, 0.998, 0.0563], ["Ga", 0.6647, 0.1666, 0.0563], ["Ga", 0.8336, 0.4999, 0.0564], ["Ga", 0.0002, 0.8347, 0.0556], ["Ga", 0.0017, 0.3353, 0.0568], ["N", 0.0, 0.5, 0.0699], ["N", 0.1667, 0.8333, 0.0699], ["N", 0.0, 0.0, 0.0699], ["N", 0.1667, 0.3333, 0.0699], ["N", 0.3333, 0.6667, 0.0699], ["N", 0.3333, 0.1667, 0.0699], ["N", 0.5, 0.5, 0.0699], ["N", 0.6667, 0.8333, 0.0699], ["N", 0.5, 0.0, 0.0699], ["N", 0.6667, 0.3333, 0.0699], ["N", 0.8333, 0.6667, 0.0699], ["N", 0.8333, 0.1667, 0.0699], ["Ga", 0.0, 0.5, 0.1121], ["Ga", 0.1667, 0.8333, 0.1121], ["Ga", 0.0, 0.0, 0.1121], ["Ga", 0.1667, 0.3333, 0.1121], ["Ga", 0.3333, 0.6667, 0.1121], ["Ga", 0.3333, 0.1667, 0.1121], ["Ga", 0.5, 0.5, 0.1121], ["Ga", 0.6667, 0.8333, 0.1121], ["Ga", 0.5, 0.0, 0.1121], ["Ga", 0.6667, 0.3333, 0.1121], ["Ga", 0.8333, 0.6667, 0.1121], ["Ga", 0.8333, 0.1667, 0.1121], ["N", 0.1667, 0.6667, 0.126], ["N", 0.3333, 1.0, 0.126], ["N", 0.1667, 0.1667, 0.126], ["N", 0.3333, 0.5, 0.126], ["N", 0.5, 0.8333, 0.126], ["N", 0.5, 0.3333, 0.126], ["N", 0.6667, 0.6667, 0.126], ["N", 0.8333, 1.0, 0.126], ["N", 0.6667, 0.1667, 0.126], ["N", 0.8333, 0.5, 0.126], ["N", 0.0, 0.8333, 0.126], ["N", 1.0, 0.3333, 0.126], ["Ga", 0.1667, 0.6667, 0.1682], ["Ga", 0.3333, 1.0, 0.1682], ["Ga", 0.1667, 0.1667, 0.1682], ["Ga", 0.3333, 0.5, 0.1682], ["Ga", 0.5, 0.8333, 0.1682], ["Ga", 0.5, 0.3333, 0.1682], ["Ga", 0.6667, 0.6667, 0.1682], ["Ga", 0.8333, 1.0, 0.1682], ["Ga", 0.6667, 0.1667, 0.1682], ["Ga", 0.8333, 0.5, 0.1682], ["Ga", 0.0, 0.8333, 0.1682], ["Ga", 1.0, 0.3333, 0.1682], ["N", 0.0, 0.5, 0.182], ["N", 0.1667, 0.8333, 0.182], ["N", 0.0, 0.0, 0.182], ["N", 0.1667, 0.3333, 0.182], ["N", 0.3333, 0.6667, 0.182], ["N", 0.3333, 0.1667, 0.182], ["N", 0.5, 0.5, 0.182], ["N", 0.6667, 0.8333, 0.182], ["N", 0.5, 0.0, 0.182], ["N", 0.6667, 0.3333, 0.182], ["N", 0.8333, 0.6667, 0.182], ["N", 0.8333, 0.1667, 0.182], ["Ga", 0.0, 0.5, 0.2243], ["Ga", 0.1667, 0.8333, 0.2243], ["Ga", 0.0, 0.0, 0.2243], ["Ga", 0.1667, 0.3333, 0.2243], ["Ga", 0.3333, 0.6667, 0.2243], ["Ga", 0.3333, 0.1667, 0.2243], ["Ga", 0.5, 0.5, 0.2243], ["Ga", 0.6667, 0.8333, 0.2243], ["Ga", 0.5, 0.0, 0.2243], ["Ga", 0.6667, 0.3333, 0.2243], ["Ga", 0.8333, 0.6667, 0.2243], ["Ga", 0.8333, 0.1667, 0.2243], ["N", 0.1667, 0.6667, 0.2381], ["N", 0.3333, 1.0, 0.2381], ["N", 0.1667, 0.1667, 0.2381], ["N", 0.3333, 0.5, 0.2381], ["N", 0.5, 0.8333, 0.2381], ["N", 0.5, 0.3333, 0.2381], ["N", 0.6667, 0.6667, 0.2381], ["N", 0.8333, 1.0, 0.2381], ["N", 0.6667, 0.1667, 0.2381], ["N", 0.8333, 0.5, 0.2381], ["N", 0.0, 0.8333, 0.2381], ["N", 1.0, 0.3333, 0.2381], ["H", 0.3333, 1.0, 0.2601], ["H", 0.1667, 0.1667, 0.2601], ["H", 0.3333, 0.5, 0.2601], ["H", 0.5, 0.8333, 0.2601], ["H", 0.6667, 0.6667, 0.2601], ["H", 0.6667, 0.1667, 0.2601], ["H", 0.8333, 0.5, 0.2601], ["H", 0.0, 0.8333, 0.2601], ["H", 1.0, 0.3333, 0.2601], ["O", 0.2248, 0.8609, 0.8628], ["Sc", 0.5127, 0.8131, 0.9348], ["O", 0.9639, 0.8417, 0.9097], ["Sc", 0.6886, 0.3775, 0.728], ["O", 0.6605, 0.3612, 0.9609], ["O", 0.8691, 0.7253, 0.7903], ["O", 0.5335, 0.322, 0.8583], ["O", 0.8469, 0.4916, 0.7599], ["O", 0.174, 0.3434, 0.961], ["O", 0.7339, 0.3462, 0.8097], ["Sc", 0.6487, 0.9594, 0.6682], ["O", 0.6676, 0.9069, 0.9051], ["O", 0.1305, 0.394, 0.8998], ["O", 0.1201, 0.7857, 0.74], ["O", 0.7816, 0.5221, 0.9137], ["O", 0.197, 0.8532, 0.6435], ["Si", 0.8573, 0.3887, 0.8354], ["O", 0.647, 0.005, 0.7119], ["O", 0.3294, 0.8561, 0.6918], ["O", 0.9811, 0.1166, 0.692], ["Si", 0.2295, 0.5126, 0.7584], ["Sc", 0.1924, 0.4332, 0.8239], ["Si", 0.0392, 0.2363, 0.8868], ["O", 0.9986, 0.0397, 0.958], ["Sc", 0.1574, 0.5042, 0.9414], ["O", 0.1668, 0.8145, 0.7991], ["Si", 0.702, 0.5049, 0.9442], ["Sc", 0.8756, 0.3156, 0.7743], ["Sc", 0.2034, 0.2053, 0.9371], ["Sc", 0.1044, 0.9626, 0.8778], ["Si", 0.3251, 0.8326, 0.6577], ["O", 0.6814, 0.5013, 0.6945], ["Sc", 0.6978, 0.067, 0.8788], ["O", 0.2648, 0.5807, 0.7905], ["Sc", 0.49, 0.7828, 0.7248], ["O", 0.5845, 0.5667, 0.889], ["Sc", 0.6527, 0.6766, 0.6761], ["O", 0.3094, 0.42, 0.7515], ["O", 0.5427, 0.7733, 0.6849], ["O", 0.1319, 0.2785, 0.7934], ["O", 0.2815, 0.014, 0.9055], ["O", 0.1279, 0.9841, 0.6977], ["Si", 0.5821, 0.0878, 0.729], ["Sc", 0.0966, 0.7061, 0.836], ["O", 0.5652, 0.5294, 0.9452], ["O", 0.2585, 0.1193, 0.8487], ["O", 0.4429, 0.9926, 0.8062], ["O", 0.5044, 0.0645, 0.8731], ["Sc", 0.0299, 0.5803, 0.7254], ["O", 0.1173, 0.2881, 0.6457], ["O", 0.7685, 0.2757, 0.86], ["O", 0.8479, 0.6701, 0.6458], ["O", 0.4107, 0.3425, 0.7103], ["O", 0.0031, 0.5085, 0.9612], ["Sc", 0.9791, 0.1144, 0.8146], ["Sc", 0.3206, 0.9747, 0.9454], ["O", 0.8427, 0.1297, 0.6466], ["Sc", 0.0181, 0.8216, 0.6676], ["O", 0.0617, 0.4245, 0.7511], ["O", 0.4385, 0.9566, 0.7435], ["O", 0.5254, 0.5089, 0.649], ["Sc", 0.8291, 0.4981, 0.6715], ["Sc", 0.0446, 0.8642, 0.7684], ["Si", 0.8398, 0.7671, 0.8231], ["O", 0.8278, 0.642, 0.9617], ["O", 0.839, 0.1224, 0.7876], ["Sc", 0.3527, 0.8184, 0.7792], ["O", 0.6881, 0.8513, 0.9587], ["Sc", 0.2567, 0.6218, 0.8869], ["O", 0.1441, 0.8217, 0.9605], ["Sc", 0.8571, 0.9481, 0.9251], ["Sc", 0.698, 0.5053, 0.8703], ["O", 0.282, 0.6495, 0.7374], ["Sc", 0.718, 0.5097, 0.7887], ["Si", 0.3554, 0.9475, 0.8847], ["O", 0.8616, 0.8365, 0.6953], ["O", 0.3992, 0.6061, 0.9146], ["Si", 0.3863, 0.2814, 0.8413], ["O", 0.5364, 0.623, 0.7246], ["O", 0.8059, 0.8936, 0.8201], ["O", 0.3299, 0.6668, 0.9616], ["O", 0.5312, 0.8191, 0.7723], ["O", 0.0861, 0.0274, 0.797], ["O", 0.3794, 0.8402, 0.9047], ["O", 0.4338, 0.2418, 0.81], ["Sc", 0.573, 0.1647, 0.8328], ["O", 0.6887, 0.2054, 0.7517], ["O", 0.3603, 0.1889, 0.6459], ["Si", 0.463, 0.4623, 0.7343], ["O", 0.3044, 0.6872, 0.6451], ["O", 0.0397, 0.2327, 0.8517], ["O", 0.7109, 0.6103, 0.8309], ["O", 0.6656, 0.0302, 0.8375], ["O", 0.9792, 0.3929, 0.8155], ["O", 0.2052, 0.6052, 0.8466], ["Si", 0.9847, 0.985, 0.7078], ["Sc", 0.4947, 0.3274, 0.6714], ["O", 0.0896, 0.1246, 0.899], ["O", 0.0175, 0.6624, 0.687], ["O", 0.6788, 0.3422, 0.6471], ["O", 0.9042, 0.5423, 0.8484], ["O", 0.2593, 0.0578, 0.7598], ["O", 0.4904, 0.9721, 0.9594], ["O", 0.697, 0.8348, 0.644], ["O", 0.9987, 0.009, 0.7425], ["O", 0.0071, 0.0086, 0.6439], ["O", 0.8615, 0.4128, 0.7068], ["Sc", 0.2811, 0.0384, 0.806], ["O", 0.4825, 0.9594, 0.6453], ["Si", 0.471, 0.5066, 0.9142], ["Sc", 0.2752, 0.9611, 0.7206], ["Sc", 0.1717, 0.1803, 0.7621], ["O", 0.3116, 0.138, 0.9618], ["O", 0.1159, 0.6258, 0.9113], ["O", 0.3402, 0.3977, 0.8405], ["Si", 0.9934, 0.1405, 0.6571], ["Sc", 0.6709, 0.9481, 0.8005], ["O", 0.5329, 0.1777, 0.7091], ["Sc", 0.9897, 0.6826, 0.9306], ["O", 0.8829, 0.1499, 0.901], ["O", 0.5734, 0.4465, 0.7568], ["O", 0.3591, 0.3442, 0.9145], ["O", 0.9755, 0.8199, 0.8447]]}, "structure_after_r2scan": {"lattice_angstrom": [[9.567, 5.524, 0.0], [-9.567, 5.524, 0.0], [0.0, 0.0, 46.323]], "sites_fractional": [["Ga", 0.0008, 0.5, 0.5978], ["Ga", 0.1698, 0.8367, 0.6036], ["Ga", 0.0015, 0.0006, 0.6039], ["Ga", 0.1662, 0.3285, 0.6076], ["Ga", 0.3335, 0.6669, 0.6072], ["Ga", 0.3359, 0.1689, 0.6076], ["Ga", 0.5025, 0.5, 0.6094], ["Ga", 0.6708, 0.8312, 0.6057], ["Ga", 0.498, 0.9959, 0.6052], ["Ga", 0.6625, 0.3309, 0.608], ["Ga", 0.8314, 0.6667, 0.6061], ["Ga", 0.8324, 0.1615, 0.6061], ["N", 0.1675, 0.6675, 0.5907], ["N", 0.3366, 0.0026, 0.5913], ["N", 0.1696, 0.1673, 0.5915], ["N", 0.332, 0.4984, 0.5945], ["N", 0.5012, 0.8303, 0.5918], ["N", 0.5022, 0.3362, 0.5922], ["N", 0.6659, 0.6633, 0.5918], ["N", 0.8346, 0.9998, 0.5906], ["N", 0.6668, 0.1648, 0.5935], ["N", 0.8319, 0.4984, 0.5922], ["N", 0.0005, 0.8324, 0.5918], ["N", 0.9988, 0.3308, 0.5921], ["Ga", 0.1689, 0.6686, 0.5486], ["Ga", 0.3347, 0.0021, 0.5497], ["Ga", 0.1681, 0.1671, 0.55], ["Ga", 0.3339, 0.4996, 0.5513], ["Ga", 0.5005, 0.8329, 0.55], ["Ga", 0.4999, 0.3342, 0.5507], ["Ga", 0.6655, 0.6656, 0.5502], ["Ga", 0.833, 0.9994, 0.5493], ["Ga", 0.6665, 0.1667, 0.5505], ["Ga", 0.8306, 0.4996, 0.5494], ["Ga", 0.9996, 0.8332, 0.5496], ["Ga", 0.0001, 0.3307, 0.5492], ["N", 0.0, 0.5, 0.5358], ["N", 0.1667, 0.8333, 0.5358], ["N", 0.0, 0.0, 0.5358], ["N", 0.1667, 0.3333, 0.5358], ["N", 0.3333, 0.6667, 0.5358], ["N", 0.3333, 0.1667, 0.5358], ["N", 0.5, 0.5, 0.5358], ["N", 0.6667, 0.8333, 0.5358], ["N", 0.5, 0.0, 0.5358], ["N", 0.6667, 0.3333, 0.5358], ["N", 0.8333, 0.6667, 0.5358], ["N", 0.8333, 0.1667, 0.5358], ["Ga", 0.0, 0.5, 0.4936], ["Ga", 0.1667, 0.8333, 0.4936], ["Ga", 0.0, 0.0, 0.4936], ["Ga", 0.1667, 0.3333, 0.4936], ["Ga", 0.3333, 0.6667, 0.4936], ["Ga", 0.3333, 0.1667, 0.4936], ["Ga", 0.5, 0.5, 0.4936], ["Ga", 0.6667, 0.8333, 0.4936], ["Ga", 0.5, 0.0, 0.4936], ["Ga", 0.6667, 0.3333, 0.4936], ["Ga", 0.8333, 0.6667, 0.4936], ["Ga", 0.8333, 0.1667, 0.4936], ["N", 0.1667, 0.6667, 0.4797], ["N", 0.3333, 1.0, 0.4797], ["N", 0.1667, 0.1667, 0.4797], ["N", 0.3333, 0.5, 0.4797], ["N", 0.5, 0.8333, 0.4797], ["N", 0.5, 0.3333, 0.4797], ["N", 0.6667, 0.6667, 0.4797], ["N", 0.8333, 1.0, 0.4797], ["N", 0.6667, 0.1667, 0.4797], ["N", 0.8333, 0.5, 0.4797], ["N", 0.0, 0.8333, 0.4797], ["N", 1.0, 0.3333, 0.4797], ["Ga", 0.1667, 0.6667, 0.4375], ["Ga", 0.3333, 1.0, 0.4375], ["Ga", 0.1667, 0.1667, 0.4375], ["Ga", 0.3333, 0.5, 0.4375], ["Ga", 0.5, 0.8333, 0.4375], ["Ga", 0.5, 0.3333, 0.4375], ["Ga", 0.6667, 0.6667, 0.4375], ["Ga", 0.8333, 1.0, 0.4375], ["Ga", 0.6667, 0.1667, 0.4375], ["Ga", 0.8333, 0.5, 0.4375], ["Ga", 0.0, 0.8333, 0.4375], ["Ga", 1.0, 0.3333, 0.4375], ["N", 0.0, 0.5, 0.4237], ["N", 0.1667, 0.8333, 0.4237], ["N", 0.0, 0.0, 0.4237], ["N", 0.1667, 0.3333, 0.4237], ["N", 0.3333, 0.6667, 0.4237], ["N", 0.3333, 0.1667, 0.4237], ["N", 0.5, 0.5, 0.4237], ["N", 0.6667, 0.8333, 0.4237], ["N", 0.5, 0.0, 0.4237], ["N", 0.6667, 0.3333, 0.4237], ["N", 0.8333, 0.6667, 0.4237], ["N", 0.8333, 0.1667, 0.4237], ["Ga", 0.0, 0.5, 0.3814], ["Ga", 0.1667, 0.8333, 0.3814], ["Ga", 0.0, 0.0, 0.3814], ["Ga", 0.1667, 0.3333, 0.3814], ["Ga", 0.3333, 0.6667, 0.3814], ["Ga", 0.3333, 0.1667, 0.3814], ["Ga", 0.5, 0.5, 0.3814], ["Ga", 0.6667, 0.8333, 0.3814], ["Ga", 0.5, 0.0, 0.3814], ["Ga", 0.6667, 0.3333, 0.3814], ["Ga", 0.8333, 0.6667, 0.3814], ["Ga", 0.8333, 0.1667, 0.3814], ["N", 0.1667, 0.6667, 0.3676], ["N", 0.3333, 1.0, 0.3676], ["N", 0.1667, 0.1667, 0.3676], ["N", 0.3333, 0.5, 0.3676], ["N", 0.5, 0.8333, 0.3676], ["N", 0.5, 0.3333, 0.3676], ["N", 0.6667, 0.6667, 0.3676], ["N", 0.8333, 1.0, 0.3676], ["N", 0.6667, 0.1667, 0.3676], ["N", 0.8333, 0.5, 0.3676], ["N", 0.0, 0.8333, 0.3676], ["N", 1.0, 0.3333, 0.3676], ["H", 0.3333, 1.0, 0.3456], ["H", 0.1667, 0.1667, 0.3456], ["H", 0.3333, 0.5, 0.3456], ["H", 0.5, 0.8333, 0.3456], ["H", 0.6667, 0.6667, 0.3456], ["H", 0.6667, 0.1667, 0.3456], ["H", 0.8333, 0.5, 0.3456], ["H", 0.0, 0.8333, 0.3456], ["H", 1.0, 0.3333, 0.3456], ["Ga", 0.9978, 0.5026, 0.9999], ["Ga", 0.1594, 0.8283, 0.9999], ["Ga", 0.0006, 0.0064, 0.9963], ["Ga", 0.1673, 0.3336, 0.9996], ["Ga", 0.3322, 0.6706, 0.0002], ["Ga", 0.3304, 0.1636, 0.0005], ["Ga", 0.4993, 0.5015, 0.0022], ["Ga", 0.6692, 0.8361, 0.9976], ["Ga", 0.5003, 0.9957, 0.9992], ["Ga", 0.6673, 0.339, 0.9991], ["Ga", 0.8344, 0.6674, 0.0009], ["Ga", 0.8341, 0.1679, 0.0062], ["N", 0.1646, 0.6671, 0.0149], ["N", 0.3327, 0.9966, 0.0134], ["N", 0.1655, 0.1672, 0.0138], ["N", 0.3339, 0.5015, 0.0137], ["N", 0.5039, 0.8336, 0.014], ["N", 0.4974, 0.3335, 0.0135], ["N", 0.666, 0.6679, 0.013], ["N", 0.8337, 0.0007, 0.0137], ["N", 0.6655, 0.1693, 0.0125], ["N", 0.8322, 0.5004, 0.0149], ["N", 0.9972, 0.8384, 0.013], ["N", 0.001, 0.3351, 0.014], ["Ga", 0.1666, 0.6672, 0.0561], ["Ga", 0.3329, 0.9988, 0.0555], ["Ga", 0.1659, 0.1661, 0.0555], ["Ga", 0.3332, 0.5004, 0.056], ["Ga", 0.5007, 0.8332, 0.0556], ["Ga", 0.4993, 0.333, 0.056], ["Ga", 0.6669, 0.6675, 0.0558], ["Ga", 0.8338, 0.9982, 0.0561], ["Ga", 0.6648, 0.1668, 0.0561], ["Ga", 0.8336, 0.5002, 0.0562], ["Ga", 0.0001, 0.8348, 0.0553], ["Ga", 0.0018, 0.3353, 0.0565], ["N", 0.0, 0.5, 0.0699], ["N", 0.1667, 0.8333, 0.0699], ["N", 0.0, 0.0, 0.0699], ["N", 0.1667, 0.3333, 0.0699], ["N", 0.3333, 0.6667, 0.0699], ["N", 0.3333, 0.1667, 0.0699], ["N", 0.5, 0.5, 0.0699], ["N", 0.6667, 0.8333, 0.0699], ["N", 0.5, 0.0, 0.0699], ["N", 0.6667, 0.3333, 0.0699], ["N", 0.8333, 0.6667, 0.0699], ["N", 0.8333, 0.1667, 0.0699], ["Ga", 0.0, 0.5, 0.1121], ["Ga", 0.1667, 0.8333, 0.1121], ["Ga", 0.0, 0.0, 0.1121], ["Ga", 0.1667, 0.3333, 0.1121], ["Ga", 0.3333, 0.6667, 0.1121], ["Ga", 0.3333, 0.1667, 0.1121], ["Ga", 0.5, 0.5, 0.1121], ["Ga", 0.6667, 0.8333, 0.1121], ["Ga", 0.5, 0.0, 0.1121], ["Ga", 0.6667, 0.3333, 0.1121], ["Ga", 0.8333, 0.6667, 0.1121], ["Ga", 0.8333, 0.1667, 0.1121], ["N", 0.1667, 0.6667, 0.126], ["N", 0.3333, 1.0, 0.126], ["N", 0.1667, 0.1667, 0.126], ["N", 0.3333, 0.5, 0.126], ["N", 0.5, 0.8333, 0.126], ["N", 0.5, 0.3333, 0.126], ["N", 0.6667, 0.6667, 0.126], ["N", 0.8333, 1.0, 0.126], ["N", 0.6667, 0.1667, 0.126], ["N", 0.8333, 0.5, 0.126], ["N", 0.0, 0.8333, 0.126], ["N", 1.0, 0.3333, 0.126], ["Ga", 0.1667, 0.6667, 0.1682], ["Ga", 0.3333, 1.0, 0.1682], ["Ga", 0.1667, 0.1667, 0.1682], ["Ga", 0.3333, 0.5, 0.1682], ["Ga", 0.5, 0.8333, 0.1682], ["Ga", 0.5, 0.3333, 0.1682], ["Ga", 0.6667, 0.6667, 0.1682], ["Ga", 0.8333, 1.0, 0.1682], ["Ga", 0.6667, 0.1667, 0.1682], ["Ga", 0.8333, 0.5, 0.1682], ["Ga", 0.0, 0.8333, 0.1682], ["Ga", 1.0, 0.3333, 0.1682], ["N", 0.0, 0.5, 0.182], ["N", 0.1667, 0.8333, 0.182], ["N", 0.0, 0.0, 0.182], ["N", 0.1667, 0.3333, 0.182], ["N", 0.3333, 0.6667, 0.182], ["N", 0.3333, 0.1667, 0.182], ["N", 0.5, 0.5, 0.182], ["N", 0.6667, 0.8333, 0.182], ["N", 0.5, 0.0, 0.182], ["N", 0.6667, 0.3333, 0.182], ["N", 0.8333, 0.6667, 0.182], ["N", 0.8333, 0.1667, 0.182], ["Ga", 0.0, 0.5, 0.2243], ["Ga", 0.1667, 0.8333, 0.2243], ["Ga", 0.0, 0.0, 0.2243], ["Ga", 0.1667, 0.3333, 0.2243], ["Ga", 0.3333, 0.6667, 0.2243], ["Ga", 0.3333, 0.1667, 0.2243], ["Ga", 0.5, 0.5, 0.2243], ["Ga", 0.6667, 0.8333, 0.2243], ["Ga", 0.5, 0.0, 0.2243], ["Ga", 0.6667, 0.3333, 0.2243], ["Ga", 0.8333, 0.6667, 0.2243], ["Ga", 0.8333, 0.1667, 0.2243], ["N", 0.1667, 0.6667, 0.2381], ["N", 0.3333, 1.0, 0.2381], ["N", 0.1667, 0.1667, 0.2381], ["N", 0.3333, 0.5, 0.2381], ["N", 0.5, 0.8333, 0.2381], ["N", 0.5, 0.3333, 0.2381], ["N", 0.6667, 0.6667, 0.2381], ["N", 0.8333, 1.0, 0.2381], ["N", 0.6667, 0.1667, 0.2381], ["N", 0.8333, 0.5, 0.2381], ["N", 0.0, 0.8333, 0.2381], ["N", 1.0, 0.3333, 0.2381], ["H", 0.3333, 1.0, 0.2601], ["H", 0.1667, 0.1667, 0.2601], ["H", 0.3333, 0.5, 0.2601], ["H", 0.5, 0.8333, 0.2601], ["H", 0.6667, 0.6667, 0.2601], ["H", 0.6667, 0.1667, 0.2601], ["H", 0.8333, 0.5, 0.2601], ["H", 0.0, 0.8333, 0.2601], ["H", 1.0, 0.3333, 0.2601], ["O", 0.2212, 0.8648, 0.8633], ["Sc", 0.5107, 0.8192, 0.9349], ["O", 0.9605, 0.8483, 0.9093], ["Sc", 0.6771, 0.3791, 0.7284], ["O", 0.6589, 0.3658, 0.9608], ["O", 0.8639, 0.7294, 0.7907], ["O", 0.5276, 0.326, 0.8581], ["O", 0.839, 0.4971, 0.7597], ["O", 0.1765, 0.3461, 0.9603], ["O", 0.7295, 0.3513, 0.8099], ["Sc", 0.6473, 0.9628, 0.6687], ["O", 0.6638, 0.9157, 0.9053], ["O", 0.1285, 0.4017, 0.8989], ["O", 0.1097, 0.7867, 0.7402], ["O", 0.7783, 0.5267, 0.9136], ["O", 0.1927, 0.8529, 0.6436], ["Si", 0.8526, 0.3956, 0.8356], ["O", 0.6421, 0.0098, 0.7123], ["O", 0.323, 0.8566, 0.6919], ["O", 0.9774, 0.1184, 0.6919], ["Si", 0.223, 0.5179, 0.7586], ["Sc", 0.185, 0.4364, 0.8241], ["Si", 0.0372, 0.2423, 0.8869], ["O", 0.998, 0.0436, 0.9579], ["Sc", 0.1562, 0.506, 0.9409], ["O", 0.1645, 0.8203, 0.7991], ["Si", 0.6998, 0.5093, 0.9442], ["Sc", 0.8689, 0.3183, 0.7747], ["Sc", 0.2051, 0.2057, 0.9364], ["Sc", 0.1006, 0.9688, 0.8772], ["Si", 0.3218, 0.8336, 0.658], ["O", 0.6733, 0.5032, 0.6943], ["Sc", 0.6975, 0.0803, 0.8796], ["O", 0.2571, 0.584, 0.7909], ["Sc", 0.4883, 0.7883, 0.7255], ["O", 0.5833, 0.574, 0.8891], ["Sc", 0.6432, 0.6767, 0.6769], ["O", 0.3019, 0.4248, 0.7514], ["O", 0.5365, 0.7779, 0.685], ["O", 0.1213, 0.2832, 0.7929], ["O", 0.2762, 0.0227, 0.9056], ["O", 0.1224, 0.9849, 0.6977], ["Si", 0.5755, 0.0912, 0.7293], ["Sc", 0.092, 0.712, 0.8359], ["O", 0.5625, 0.534, 0.9454], ["O", 0.2542, 0.122, 0.8482], ["O", 0.4439, 0.996, 0.8064], ["O", 0.4999, 0.0689, 0.8732], ["Sc", 0.0136, 0.579, 0.7266], ["O", 0.1152, 0.2892, 0.6456], ["O", 0.7642, 0.2868, 0.8609], ["O", 0.8463, 0.6707, 0.6454], ["O", 0.4046, 0.3456, 0.7107], ["O", 0.001, 0.5039, 0.9613], ["Sc", 0.9722, 0.1175, 0.8145], ["Sc", 0.3196, 0.9731, 0.9445], ["O", 0.8406, 0.1306, 0.6462], ["Sc", 0.0131, 0.8217, 0.6679], ["O", 0.0554, 0.4325, 0.751], ["O", 0.433, 0.9583, 0.7437], ["O", 0.5199, 0.5101, 0.6489], ["Sc", 0.8225, 0.4993, 0.6718], ["Sc", 0.0393, 0.8678, 0.7689], ["Si", 0.8336, 0.772, 0.8233], ["O", 0.8264, 0.6462, 0.9615], ["O", 0.8316, 0.1265, 0.7877], ["Sc", 0.3485, 0.8178, 0.7795], ["O", 0.6861, 0.8553, 0.9585], ["Sc", 0.2518, 0.6296, 0.8867], ["O", 0.1422, 0.8236, 0.9602], ["Sc", 0.8536, 0.9556, 0.9249], ["Sc", 0.6932, 0.5078, 0.8701], ["O", 0.2823, 0.6587, 0.7387], ["Sc", 0.7122, 0.5147, 0.789], ["Si", 0.3506, 0.9556, 0.8851], ["O", 0.856, 0.8388, 0.6953], ["O", 0.397, 0.6135, 0.914], ["Si", 0.3813, 0.2843, 0.8408], ["O", 0.5303, 0.6253, 0.7239], ["O", 0.7996, 0.8983, 0.8198], ["O", 0.3275, 0.6695, 0.9615], ["O", 0.5278, 0.8219, 0.773], ["O", 0.0846, 0.0354, 0.7968], ["O", 0.3729, 0.8514, 0.9067], ["O", 0.4301, 0.2446, 0.8097], ["Sc", 0.5698, 0.1699, 0.8329], ["O", 0.6804, 0.2097, 0.7521], ["O", 0.3561, 0.1901, 0.6457], ["Si", 0.4554, 0.466, 0.7346], ["O", 0.3011, 0.6887, 0.6449], ["O", 0.0319, 0.2357, 0.8518], ["O", 0.7054, 0.6158, 0.8313], ["O", 0.6691, 0.0437, 0.8384], ["O", 0.9732, 0.3981, 0.8156], ["O", 0.1983, 0.6098, 0.8468], ["Si", 0.98, 0.9865, 0.7079], ["Sc", 0.4882, 0.3286, 0.6717], ["O", 0.0894, 0.1319, 0.8985], ["O", 0.0088, 0.6622, 0.6875], ["O", 0.6729, 0.3448, 0.647], ["O", 0.8991, 0.55, 0.8479], ["O", 0.254, 0.0591, 0.7597], ["O", 0.4898, 0.9754, 0.9598], ["O", 0.692, 0.8349, 0.6443], ["O", 0.9945, 0.0124, 0.7425], ["O", 0.0039, 0.0093, 0.6438], ["O", 0.8491, 0.4117, 0.7072], ["Sc", 0.2792, 0.0422, 0.8054], ["O", 0.4798, 0.9602, 0.6455], ["Si", 0.4692, 0.5139, 0.9141], ["Sc", 0.2681, 0.9602, 0.7211], ["Sc", 0.1671, 0.1839, 0.7625], ["O", 0.3125, 0.1384, 0.9614], ["O", 0.112, 0.6322, 0.9115], ["O", 0.3335, 0.399, 0.8396], ["Si", 0.9911, 0.1417, 0.657], ["Sc", 0.6626, 0.9553, 0.8013], ["O", 0.5254, 0.1794, 0.7092], ["Sc", 0.9858, 0.6902, 0.9296], ["O", 0.8828, 0.1561, 0.9019], ["O", 0.5658, 0.4514, 0.7572], ["O", 0.3574, 0.3515, 0.9141], ["O", 0.9714, 0.8271, 0.8443]]}, "definitions": "The barrier for holes is the channel's valence edge less the insulator's, and that for electrons is the insulator's conduction edge less the channel's. By our own rule, the glass's valence edge passes over one filled level for every 20 anions, which in oxides usually puts it 0.2 to 0.7 eV under the highest, and with nitrogen can put it further. Its conduction edge passes over up to as many empty levels that are spread over fewer than ten atoms.", "run_times": ["r²SCAN and HSE06 on the channel's crystal (4 atoms): 11 s on 16 vCPUs (Intel Xeon).", "melt, quench and vibrations of the glass with PET-MAD, 6 runs (106 atoms): 912 to 1,011 s each on 4 vCPUs (Intel Xeon).", "r²SCAN relaxation of the glass in the DFT code, 6 runs (106 atoms): 208 to 504 s each on 16 vCPUs (AMD EPYC, Intel Xeon).", "levels of the glass in the DFT code, once with HSE06 and twice with dielectric-dependent PBE0, 6 runs (106 atoms): 251 to 939 s each on 16 vCPUs (AMD EPYC, Intel Xeon).", "melt and quench of the insulator on the channel with PET-MAD, 10 runs (291 atoms): 1,056 to 1,921 s each on 16 vCPUs (AMD EPYC, Intel Xeon).", "r²SCAN relaxation of the stack in the DFT code, 10 runs (381 atoms): 415 to 1,038 s each on 16 vCPUs (AMD EPYC, Intel Xeon)."]}